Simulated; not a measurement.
{"formula": "Sr2GeTeSe5", "space_group": "Cmc2_1", "property": "electric field gradients and quadrupole couplings", "method": {"name": "r²SCAN+rVV10", "program": "dft", "known_error": "In our tests on 74 crystals, 83 quadrupole couplings of various elements lay typically 10% from the measured ones, and within 25% four times in five, though small ones can be far off."}, "notes": ["The gradients are for atoms at rest. Vzz is the tensor's principal value of largest size. A coupling is the size of eQVzz/h, for the isotope's tabulated quadrupole moment Q (Stone, IAEA, INDC(NDS)-0833, 2021). A site's number counts its element's sites in the structure's order.", "Spin–orbit coupling is left out, which can move the gradients at and beside Te. In our tests it moved some heavy elements' by next to nothing, and Bi's in Bi₂Se₃ by over half."], "caution": "Some of these results are doubtful; see the notes after them.", "values": {"sites": {"Sr1": {"Vzz_1e21_V_per_m2": 2.96, "asymmetry": 0.32, "isotope": "87Sr", "quadrupole_coupling_size_MHz": 21.8, "highest_NQR_line_MHz": 3.6}, "Sr2": {"Vzz_1e21_V_per_m2": 3.05, "asymmetry": 0.6, "isotope": "87Sr", "quadrupole_coupling_size_MHz": 22.5, "highest_NQR_line_MHz": 3.64}, "Ge": {"Vzz_1e21_V_per_m2": 5.99, "asymmetry": 0.7, "Vzz_axis": "along a", "isotope": "73Ge", "quadrupole_coupling_size_MHz": 28.4, "highest_NQR_line_MHz": 4.53}, "Te": {"Vzz_1e21_V_per_m2": -58.7, "asymmetry": 0.07}, "Se1": {"Vzz_1e21_V_per_m2": 36.9, "asymmetry": 0.19}, "Se2": {"Vzz_1e21_V_per_m2": 42.9, "asymmetry": 0.65}, "Se3": {"Vzz_1e21_V_per_m2": 29.6, "asymmetry": 0.1}, "Se4": {"Vzz_1e21_V_per_m2": 40.5, "asymmetry": 0.11}, "Se5": {"Vzz_1e21_V_per_m2": 26.6, "asymmetry": 0.22}}}, "structure": {"cell": {"a": 4.571, "b": 17.488, "c": 12.505}, "sites": [["Sr", "4a", 0, 0.1052, 0], ["Sr", "4a", 0, 0.1311, 0.3546], ["Ge", "4a", 0, 0.4438, 0.2688], ["Te", "4a", 0, 0.2109, 0.6422], ["Se", "4a", 0, 0.0294, 0.6889], ["Se", "4a", 0, 0.2882, 0.0349], ["Se", "4a", 0, 0.3199, 0.3524], ["Se", "4a", 0, 0.3563, 0.6774], ["Se", "4a", 0, 0.4826, 0.9309]], "relaxed_in": "r²SCAN+rVV10", "starting_structure": "a calculated one from the Alexandria database"}, "ground_state": {"method": "r²SCAN+rVV10", "program": "dft", "energy_above_hull_meV_per_atom": 94, "magnetic_order": "none"}, "notes_on_the_results": {"notes": ["By Löwdin's projections, Ge's p orbital along the axis of Vzz holds 0.72 electrons, and the two across it 0.76 each on average. These counts move charge from anions to cations, so they compare only between sites with like neighbours, and to about 0.03 electron. In our tests an imbalance of under 0.2 electron followed the gradient poorly.", "At Sr1, Sr2, Te, Se1, Se2, Se3, Se4 and Se5, a coarser mesh of k-points may change the gradient by up to a quarter, or by 0.04 × 10²¹ V/m² where it is small."]}, "run_times": {"this_property": ["r²SCAN+rVV10 single point with electric field gradients, 2 runs (18 atoms): 51 s (180 k-points) and 72 s (432 k-points) on 16 vCPUs (Intel Xeon).", "r²SCAN+rVV10 single point (18 atoms, 180 k-points): 60 s on 16 vCPUs (Intel Xeon).", "Together these used 49 vCPU-minutes."]}}